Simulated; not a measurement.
{"title": "Dissociative adsorption, on bare Cu(111): Ti(NMe₂)₄ dissociates at its bond to NMe₂", "sort": "dissociative adsorption", "process": "Steps of this sort occur in chemical vapour and atomic layer deposition. These molecules and this surface are one of many combinations that were calculated for comparison, and need not be a working process.", "equation": "Ti(NMe₂)₄ → Ti(NMe₂)₃* + NMe₂*", "notation": "A star marks what is bound to the surface. NMe₂ is dimethylamido.", "surface": "bare Cu(111)", "molecules": ["Ti(NMe₂)₄, tetrakis(dimethylamido)titanium (TDMAT)"], "series": [{"series": "on several surfaces: Ti(NMe₂)₄ dissociates at its bond to NMe₂", "what_changes": "the surface", "here": "bare Cu(111)"}, {"series": "on bare Cu(111): M(NMe₂)₄ dissociates at its bond to NMe₂", "what_changes": "the central atom M", "here": "Ti"}, {"series": "on bare Cu(111): TiL₄ dissociates at its bond to L", "what_changes": "the ligand L", "here": "NMe₂"}, {"series": "on bare Cu(111): Ti(NMe₂)₄ loses one NMe₂ after another, the first as it arrives from the gas", "what_changes": "the number of ligands already lost", "here": 0}], "method": {"slab": "The slab was cut from the bulk crystal, with 4 atomic layers. The lowest 2 are held at the bulk's places. The cell has r²SCAN+rVV10's own lattice constants. For this record DFT relaxed all but the 32 held atoms of the slab's 64 (Cu₆₄), in a periodic cell of 10.07 by 10.07 Å at 120° (0.88 nm²) that is 25 Å high.", "dft": "Plane-wave PAW DFT in our DFT code, with a cutoff of 510 eV (around which the plane waves fade out), a 4×4 mesh of k-points shifted from Γ by 0.5 and 0.5 of a step, Gaussian smearing of 0.2 eV and a dipole correction. Each gas is one molecule in a box, at the same cutoff. Structures were converged on r²SCAN+rVV10's own forces, to 0.03 eV/Å unless a doubt says otherwise, by our optimiser, in which a learned potential only chooses the next point. Each energy is then a single point with a search for lower electronic states, magnetic ones included. The values in rev-vdW-DF2 and RPBE are such single points on r²SCAN+rVV10's structures, and not those methods' own minima or saddles. RPBE has no dispersion term, so can put a state that dispersion binds, as it does a large adsorbed molecule, far too high.", "search": "Paths were searched with the potential PET-MAD (PET-MAD-S 1.6, learned from r²SCAN without spin), with D3(BJ) added. From 6 choices of reacting atoms it relaxed 224 poses with the bonds half made, tried to climb from 33 of them to saddles, and drove the bonds from 20 other starts, and found 16 paths, repeats included. The choices were of these sorts: over one Cu atom; with the molecule's Ti brought to a Cu atom bonded to nine Cu, and its N to a Cu atom bonded to nine Cu; with only the ligand brought to a Cu atom bonded to nine Cu. A second learned potential made 190 further searches for saddles and relaxed 200 poses of the adsorbed gas. 4 of the lowest paths were then tried in DFT. The record gives one that runs downhill from the gas if there is one, and otherwise the lowest, preferring those without side reactions. Each saddle has a negative curvature in DFT, and was followed down on both sides. A lower path, or another reaction altogether, may exist. Any barrier between the gas and the path's start wasn't searched for in DFT.", "zero_point_terms": "They are harmonic, from the vibrations of 15 atoms at and around the reacting bonds, with all the others held. Each is for r²SCAN+rVV10's own states, and needn't suit a method whose value is between others. None is given for a value whose free molecule isn't wholly among those atoms.", "warnings": "The optimiser's points go through the program's interface for dynamics, which can warn of a trajectory's energy whenever the search jumps to an unrelated structure. A real change of electronic state at a given structure shows against its single point, and is then listed as a doubt."}, "known_errors": ["This sort of step missed our check against measurements. Against 10 barriers from the gas to the dissociation of H₂, CH₄ and NH₃ on elemental metals, derived from experiments, r²SCAN+rVV10 was off by 0.34 eV on average (55% of their mean size), and too low in 9. Of 24 differences over 0.3 eV between those cases, r²SCAN+rVV10 had the right sign in 24, and was off by 0.26 eV (35%) on average. Most of the references are for a rigid face, where ours relaxes. That of H₂ on Ru is on the way in from the gas, where ours is a later saddle. No precursor was checked.", "In 97 random steps of this kind, searched with one potential, a second search with twice the tries found a path more than 0.1 eV lower, or one with no barrier, in 16, where barriers averaged 0.9 eV. Three slower ones hadn't ended, and neither search can find a mechanism that wasn't among its routes.", "On our structures, mostly of non-metals, VASP's single points repeated 133 of r²SCAN+rVV10's barriers to 0.008 eV on average (1% of their mean size), and 159 reaction energies to 0.012 eV (1%). A finer k-mesh moved such values by under 0.01 eV on average (under 1%), and by 0.17 eV at most.", "Energies are electronic ones, extrapolated to no smearing, with no zero-point, thermal or entropy terms and no spin–orbit coupling. They hold for this slab and coverage, and the slab's size wasn't varied for this case."], "doubts": ["Some of these results are doubtful; see the notes after them."], "reacting_bonds": {"site_and_mechanism": "with the molecule's Ti brought to a Cu atom bonded to nine Cu, and its N to a Cu atom bonded to nine Cu", "bonds_to_break": ["Ti65–N76"], "pairs_that_the_search_drew_together": ["Ti65–Cu60", "N76–Cu59"]}, "outcome": "One saddle was found on the path.", "values": [{"quantity": "barrier", "definition": "The energy of the saddle less that of the adsorbed complex. The path itself starts 0.23 eV above the latter, and no barrier between those two was calculated.", "eV": {"r²SCAN+rVV10": 0.68, "rev-vdW-DF2": 0.69, "RPBE": 0.8}, "agreement": "The slab's 2 methods with dispersion span 0.01 eV, or 1% of r²SCAN+rVV10's value.", "zero_point_term_to_add_eV": {"r²SCAN+rVV10": -0.04}}, {"quantity": "saddle's energy from the gas", "definition": "The energy of the saddle less that of the reactants apart. It's negative where the saddle lies below the gas's level.", "eV": {"r²SCAN+rVV10": -0.85, "rev-vdW-DF2": -0.28, "RPBE": 2.59}, "agreement": "The slab's 2 methods with dispersion agree on the sign, and span 0.57 eV, or 67% of r²SCAN+rVV10's value. RPBE, without dispersion, has the opposite sign to r²SCAN+rVV10."}, {"quantity": "reverse barrier", "definition": "The energy of the saddle less that of the path's end.", "eV": {"r²SCAN+rVV10": 0.34, "rev-vdW-DF2": 0.29, "RPBE": 0.25}, "agreement": "The slab's 2 methods with dispersion span 0.05 eV, or 15% of r²SCAN+rVV10's value.", "zero_point_term_to_add_eV": {"r²SCAN+rVV10": -0.02}}, {"quantity": "largest rise", "definition": "Each method's own largest rise from one state to a later one, between the reactants and the products, among the states that it calculated. In r²SCAN+rVV10 it's from the adsorbed complex to the saddle.", "eV": {"r²SCAN+rVV10": 0.68, "rev-vdW-DF2": 0.69, "RPBE": 2.59}, "agreement": "The slab's 2 methods with dispersion span 0.01 eV, or 1% of r²SCAN+rVV10's value.", "zero_point_term_to_add_eV": {"r²SCAN+rVV10": -0.04}}, {"quantity": "adsorption energy", "definition": "The energy of the adsorbed complex less that of the reactants apart. It's negative where the gas binds, before it reacts. Only places near the reacting sites were searched.", "eV": {"r²SCAN+rVV10": -1.53, "rev-vdW-DF2": -0.97, "RPBE": 1.79}, "agreement": "The slab's 2 methods with dispersion agree on the sign, and span 0.56 eV, or 37% of r²SCAN+rVV10's value. RPBE, without dispersion, has the opposite sign to r²SCAN+rVV10."}, {"quantity": "reaction energy", "definition": "The energy of the path's end less that of the reactants apart. It's negative where the step releases energy. The product is the minimum in which this path ends, and may not be the lowest.", "eV": {"r²SCAN+rVV10": -1.19, "rev-vdW-DF2": -0.57, "RPBE": 2.33}, "agreement": "The slab's 2 methods with dispersion agree on the sign, and span 0.62 eV, or 52% of r²SCAN+rVV10's value. RPBE, without dispersion, has the opposite sign to r²SCAN+rVV10."}, {"quantity": "reaction energy to the lowest product found", "definition": "The same equation's energy, to the lowest product of a separate search over sites and conformers, which a learned potential proposed and DFT relaxed. No path to that product was calculated. This case's series take this value. Its route or site, before it relaxed: with only the ligand brought to a Cu atom bonded to nine Cu. In it Ti65 is bonded to N85, N76, N94, Cu49 and Cu50; N67 is bonded to C66, C68, Cu60 and Cu56.", "eV": {"r²SCAN+rVV10": -1.33, "rev-vdW-DF2": -0.8, "RPBE": 1.81}, "agreement": "The slab's 2 methods with dispersion agree on the sign, and span 0.53 eV, or 40% of r²SCAN+rVV10's value. RPBE, without dispersion, has the opposite sign to r²SCAN+rVV10."}], "rate_constants": {"about": "log₁₀ of rates in s⁻¹ over one saddle at one site, by harmonic transition-state theory. Each takes its method's energies, and r²SCAN+rVV10's quantum vibrations of the atoms that the zero-point terms cover, with those under 50 cm⁻¹ raised to that. The spread is that of the methods with dispersion. It isn't the whole error, since tunnelling, other paths, anharmonic motion and the other atoms' entropy are left out. None is given where a barrier is too low for the theory, or from a molecule that the method binds by under 3kT. They haven't been checked against measurements, and aren't rates of growth or etching.", "tables": [{"of": "From the adsorbed complex over the saddle. The molecule can desorb instead, so this doesn't rank gases by how readily they react.", "rates": [{"celsius": 100, "log10_per_second": {"r²SCAN+rVV10": 3.8, "rev-vdW-DF2": 3.6, "RPBE": null}, "spread_in_decades": 0.2}, {"celsius": 200, "log10_per_second": {"r²SCAN+rVV10": 5.7, "rev-vdW-DF2": 5.5, "RPBE": null}, "spread_in_decades": 0.2}, {"celsius": 300, "log10_per_second": {"r²SCAN+rVV10": 6.9, "rev-vdW-DF2": 6.7, "RPBE": null}, "spread_in_decades": 0.2}, {"celsius": 400, "log10_per_second": {"r²SCAN+rVV10": 7.7, "rev-vdW-DF2": 7.6, "RPBE": null}, "spread_in_decades": 0.1}]}, {"of": "Backwards from the path's end over the saddle.", "rates": [{"celsius": 100, "log10_per_second": {"r²SCAN+rVV10": 8.5, "rev-vdW-DF2": 9.1, "RPBE": 9.6}, "spread_in_decades": 0.6}, {"celsius": 200, "log10_per_second": {"r²SCAN+rVV10": 9.4, "rev-vdW-DF2": 9.9, "RPBE": 10.3}, "spread_in_decades": 0.5}, {"celsius": 300, "log10_per_second": {"r²SCAN+rVV10": 10.0, "rev-vdW-DF2": 10.5, "RPBE": 10.8}, "spread_in_decades": 0.5}, {"celsius": 400, "log10_per_second": {"r²SCAN+rVV10": 10.5, "rev-vdW-DF2": 10.8, "RPBE": 11.1}, "spread_in_decades": 0.3}]}]}, "states": {"about": "All of these are r²SCAN+rVV10's, unless a key names another method. An atom's number is its place in the cell, and a bonded neighbour is any atom within about 1.3 times the sum of the covalent radii, which at a saddle can be a mere contact. Energies count from the surface before the step, with any arriving gas far away. An imaginary wavenumber is from DFT's curvature along a direction that the optimiser's model gave, so its size is a lower limit. Where a molecule has no bound empty level, its LUMO is a state of its box. A d band's centre is taken from 10 eV below the Fermi level to 5 eV above. The dipole is the whole cell's, and is positive where its positive end is on top.", "in_order": [{"state": "the surface before the step", "is": "a minimum", "bonded_neighbours_Å": {"Cu59": "9 Cu at 2.50 to 2.52", "Cu60": "9 Cu at 2.50 to 2.52"}, "bader_charges_e": {"Cu59": -0.03, "Cu60": -0.03}, "work_function_eV": 4.93, "d_band_centres_from_the_fermi_level_eV": {"Cu59": -2.64, "Cu60": -2.64}, "dipole_e_Å": 0.0}, {"state": "the arriving gas", "is": "a molecule of TiC₈H₂₄N₄", "lengths_Å": {"Ti65–N76": 1.91}, "bonded_neighbours_Å": {"Ti65": "N76 1.91, N94 1.91, N85 1.91, N67 1.91", "N76": "C75 1.44, C77 1.45, Ti65 1.91"}, "bader_charges_e": {"Ti65": 2.07, "N76": -1.22}, "homo_lumo_gap_eV": {"r²SCAN+rVV10": 3.47}}, {"state": "the adsorbed complex", "is": "a minimum off the path, the lowest that was found with the gas whole, which may lie at another site", "energy_eV": -1.53, "lengths_Å": {"Ti65–N76": 1.95, "N67–Cu60": 2.14, "N94–Cu56": 2.16}, "bonded_neighbours_Å": {"Cu56": "N94 2.16, 9 Cu at 2.53 to 2.71, Ti65 3.00", "Cu60": "N67 2.14, 9 Cu at 2.53 to 2.71, Ti65 2.98", "Ti65": "N85 1.91, N76 1.95, N67 2.01, N94 2.02, Cu60 2.98, Cu56 3.00, Cu57 3.10", "N67": "C68 1.46, C66 1.47, Ti65 2.01, Cu60 2.14", "N76": "C75 1.45, C77 1.45, Ti65 1.95", "N94": "C93 1.46, C95 1.46, Ti65 2.02, Cu56 2.16"}, "bader_charges_e": {"Cu56": 0.11, "Cu60": 0.11, "Ti65": 2.02, "N67": -1.17, "N76": -1.17, "N94": -1.18, "sum over the atoms from the gas": 0.0}, "work_function_eV": 3.04, "dipole_e_Å": 0.93, "other_bonds_since_the_reactants": "Cu56–Ti65, Cu56–N94, Cu57–Ti65 and Cu60–N67 formed"}, {"state": "the path's start", "is": "a minimum", "energy_eV": -1.3, "lengths_Å": {"Ti65–N76": 2.19, "Ti65–Cu60": 2.93, "N76–Cu59": 2.03}, "other_bonds_since_the_reactants": "Cu55–Ti65 and Cu56–N67 formed"}, {"state": "the saddle", "is": "a saddle", "energy_eV": -0.85, "lengths_Å": {"Ti65–N76": 3.2, "Ti65–Cu60": 2.72, "N76–Cu59": 1.93}, "imaginary_wavenumber_per_cm": 137, "bonded_neighbours_Å": {"Cu59": "N76 1.93, 9 Cu at 2.50 to 2.71", "Cu60": "9 Cu at 2.48 to 2.53, Ti65 2.72", "Ti65": "N94 1.90, N85 1.91, N67 2.02, Cu60 2.72, Cu55 2.82, Cu56 2.90", "N76": "C75 1.45, C77 1.45, Cu59 1.93"}, "bader_charges_e": {"Cu59": 0.21, "Cu60": -0.23, "Ti65": 1.91, "N76": -1.11, "sum over the atoms from the gas": -0.04}, "work_function_eV": 3.18, "dipole_e_Å": 0.85, "other_bonds_since_the_reactants": "Cu55–Ti65, Cu56–Ti65 and Cu56–N67 formed"}, {"state": "the path's end", "is": "a minimum", "energy_eV": -1.19, "lengths_Å": {"Ti65–N76": 4.08, "Ti65–Cu60": 2.69, "N76–Cu59": 2.05}, "bonded_neighbours_Å": {"Cu59": "N76 2.05, 9 Cu at 2.51 to 2.70", "Cu60": "9 Cu at 2.48 to 2.54, Ti65 2.69", "Ti65": "N94 1.90, N85 1.92, N67 1.98, Cu60 2.69, Cu56 2.79, Cu55 2.86", "N76": "C75 1.46, C77 1.46, Cu63 2.00, Cu59 2.05"}, "bader_charges_e": {"Cu59": 0.18, "Cu60": -0.26, "Ti65": 1.89, "N76": -1.09, "sum over the atoms from the gas": -0.07}, "work_function_eV": 3.1, "dipole_e_Å": 0.9, "other_bonds_since_the_reactants": "Cu55–Ti65, Cu56–Ti65, Cu56–N67 and Cu63–N76 formed"}]}, "structures": {"about": "Positions in Å of the reacting groups and the atoms that hold them, with the vacuum along +z. The slab is periodic in its plane, so two bonded atoms may be printed a cell apart. The minima and saddles are r²SCAN+rVV10's.", "the path's start": "Cu55 5.02 1.45 12.12; Cu56 3.81 3.62 12.38; Cu59 7.49 1.47 12.38; Cu60 6.30 3.65 12.12; Cu63 10.07 1.45 12.10; Ti65 5.66 2.54 14.75; C66 3.73 5.00 14.95; N67 3.79 3.64 14.41; C68 2.59 2.95 14.90; H69 2.78 5.48 14.69; H70 3.81 4.98 16.05; H71 4.53 5.62 14.55; H72 2.54 2.97 16.00; H73 2.55 1.91 14.56; H74 1.67 3.45 14.53; C75 8.72 2.16 14.90; N76 7.53 1.46 14.41; C77 7.61 0.10 14.96; H78 9.64 1.67 14.54; H79 8.75 3.20 14.55; H80 8.76 2.16 16.00; H81 6.82 -0.54 14.56; H82 7.51 0.12 16.06; H83 8.57 -0.37 14.71; C84 6.90 5.16 15.51; N85 6.46 3.83 15.89; C86 6.89 3.52 17.24; H87 6.63 5.39 14.48; H88 8.00 5.25 15.59; H89 6.45 5.93 16.16; H90 6.77 2.46 17.47; H91 7.95 3.78 17.38; H92 6.31 4.10 17.98; C93 4.38 1.55 17.19; N94 4.84 1.22 15.85; C95 4.43 -0.12 15.49; H96 4.48 2.61 17.41; H97 3.31 1.29 17.30; H98 4.93 0.98 17.95; H99 4.74 -0.37 14.47; H100 4.86 -0.87 16.17; H101 3.33 -0.21 15.53", "the saddle": "Cu55 5.03 1.46 12.12; Cu56 3.80 3.64 12.39; Cu59 7.53 1.48 12.41; Cu60 6.30 3.64 12.13; Cu63 10.04 1.44 12.17; Ti65 5.49 2.76 14.58; C66 3.70 5.13 15.03; N67 3.74 3.75 14.54; C68 2.51 3.10 14.97; H69 2.77 5.62 14.71; H70 3.74 5.15 16.13; H71 4.53 5.72 14.64; H72 2.38 3.17 16.06; H73 2.50 2.04 14.68; H74 1.63 3.58 14.51; C75 9.13 2.23 14.88; N76 8.29 1.28 14.17; C77 8.34 0.02 14.90; H78 10.19 1.92 14.87; H79 9.05 3.23 14.45; H80 8.83 2.28 15.94; H81 7.76 -0.75 14.39; H82 7.93 0.15 15.92; H83 9.38 -0.35 15.01; C84 7.01 5.20 15.41; N85 6.54 3.87 15.73; C86 6.89 3.55 17.10; H87 6.71 5.50 14.40; H88 8.11 5.25 15.45; H89 6.61 5.94 16.12; H90 6.73 2.49 17.32; H91 7.95 3.77 17.29; H92 6.31 4.15 17.82; C93 4.41 1.47 16.85; N94 5.06 1.21 15.58; C95 5.06 -0.21 15.30; H96 4.35 2.55 17.05; H97 3.40 1.06 16.87; H98 4.98 1.01 17.67; H99 5.58 -0.42 14.37; H100 5.54 -0.77 16.11; H101 4.03 -0.59 15.19", "the path's end": "Cu55 5.05 1.48 12.16; Cu56 3.75 3.67 12.35; Cu59 7.55 1.47 12.40; Cu60 6.29 3.63 12.18; Cu63 10.08 1.45 12.26; Ti65 5.28 2.99 14.59; C66 3.41 5.24 15.03; N67 3.51 3.86 14.56; C68 2.30 3.15 14.95; H69 2.51 5.72 14.62; H70 3.34 5.27 16.13; H71 4.27 5.83 14.72; H72 2.12 3.23 16.03; H73 2.35 2.10 14.67; H74 1.43 3.60 14.44; C75 9.02 2.41 14.86; N76 8.94 1.31 13.90; C77 9.04 0.09 14.69; H78 9.95 2.35 15.44; H79 8.98 3.39 14.37; H80 8.18 2.35 15.56; H81 8.85 -0.81 14.08; H82 8.30 0.09 15.50; H83 10.04 -0.02 15.13; C84 6.76 5.45 15.41; N85 6.32 4.11 15.74; C86 6.74 3.78 17.09; H87 6.43 5.75 14.42; H88 7.86 5.50 15.41; H89 6.39 6.18 16.14; H90 6.51 2.74 17.34; H91 7.82 3.92 17.20; H92 6.25 4.43 17.83; C93 4.33 1.48 16.74; N94 5.12 1.35 15.53; C95 5.48 -0.03 15.30; H96 4.08 2.52 16.94; H97 3.38 0.92 16.66; H98 4.88 1.09 17.61; H99 6.16 -0.12 14.44; H100 5.98 -0.46 16.18; H101 4.60 -0.65 15.07"}, "notes_on_the_results": {"doubts": ["In the saddle the molecule comes within 2.3 Å of its periodic image, so the values are those of a crowded layer."]}, "run_times": ["search for the step's paths with the learned potential PET-MAD and D3(BJ) (101 atoms): 3,335 s on 16 vCPUs (AMD EPYC).", "first guesses at the step's saddles with the learned potential PET-MAD and D3(BJ) (101 atoms): 507 s on 16 vCPUs (AMD EPYC).", "searches for saddles and their ends with a learned potential, and not DFT, 3 runs (101 atoms): 27 to 510 s each on one shared H100.", "turning groups about their bonds, with no energies: 7 s on 4 vCPUs (AMD EPYC).", "relaxations with a learned potential, and not DFT, 2 runs (101 atoms): 36 to 50 s each on one shared H100.", "checks of the proposed structures with the learned potential PET-MAD and D3(BJ), 2 runs (101 atoms): 26 to 146 s each on 8 vCPUs (AMD EPYC, Intel Xeon).", "r²SCAN+rVV10 relaxation in our DFT code, with the learned potential PET-MAD choosing the steps, 9 runs (64 to 101 atoms): 72 to 1,033 s each on 16 vCPUs (AMD EPYC).", "r²SCAN+rVV10 single point in our DFT code, with a search for lower electronic states, 12 runs (64 to 101 atoms): 537 to 1,498 s each on 16 vCPUs (AMD EPYC).", "r²SCAN+rVV10 relaxation of a molecule in our DFT code, with the learned potential PET-MAD choosing the steps (37 atoms): 38 s on 16 vCPUs (AMD EPYC).", "r²SCAN+rVV10 single point of a molecule in our DFT code, with a search for lower electronic states (37 atoms): 40 s on 16 vCPUs (AMD EPYC).", "r²SCAN+rVV10 search for saddles and their ends in our DFT code, with the learned potential PET-MAD choosing the steps (101 atoms): 3,829 s on 16 vCPUs (AMD EPYC).", "search for the lowest product with the learned potential PET-MAD and D3(BJ) (101 atoms): 925 s on 16 vCPUs (AMD EPYC).", "rev-vdW-DF2 single point in our DFT code, with a search for lower electronic states, 2 runs (64 to 101 atoms): 382 to 429 s each on 16 vCPUs (AMD EPYC).", "RPBE single point in our DFT code, with a search for lower electronic states, 2 runs (64 to 101 atoms): 287 to 441 s each on 16 vCPUs (AMD EPYC).", "rev-vdW-DF2 single point of a molecule in our DFT code, with a search for lower electronic states (37 atoms): 34 s on 16 vCPUs (AMD EPYC).", "RPBE single point of a molecule in our DFT code, with a search for lower electronic states (37 atoms): 15 s on 16 vCPUs (AMD EPYC).", "rev-vdW-DF2 single points on 3 structures in our DFT code, with a search for lower electronic states (101 atoms): 1,514 s on 16 vCPUs (AMD EPYC).", "RPBE single points on 3 structures in our DFT code, with a search for lower electronic states (101 atoms): 1,494 s on 16 vCPUs (AMD EPYC).", "r²SCAN+rVV10 force constants by finite differences in our DFT code, 5 runs (37 to 101 atoms): 426 to 6,277 s each on 16 vCPUs (AMD EPYC)."]}